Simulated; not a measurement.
{"formula": "Ti5Ga2Sn", "space_group": "I4/mcm", "property": "relaxed structure and formation energy", "method": {"name": "r²SCAN", "program": "dft", "known_error": "On alloys and other crystals with few anions or none in our tests, it missed measured formation enthalpies by 0.05 eV per atom and volumes by 1.5% on average. Its competing phases and elements may have used any of our builds. Put on one zero, their energies agreed within 0.13 meV per atom in nine of ten, but about one magnetic run in fifty ended in another state."}, "notes": ["A learned potential took the relaxation's first steps, and DFT finished it. No distortion of lower symmetry was looked for, except any that an order of spins or orbitals brings, so the crystal may be unstable against one.", "The values with spin–orbit coupling rest on a further run, with no atom moved and the spins started along c. All the others leave it out.", "The hull is built from a list of measured and predicted phases of these elements, in the same method. Most of those were relaxed by a learned potential and then loosely by DFT, which in a few left the potential's cell as it was.", "In our tests the cohesive energies of 22 transition metals missed by 0.4 eV per atom on average, and a compound carries its elements' errors in proportion.", "The states at the Fermi level are averaged over about 0.1 eV.", "A label such as Ti1 counts that element's sites, in the structure's order.", "The formation energy is relative to ω-Ti (lower in r²SCAN than its usual form), α-Ga and grey Sn.", "Our list of phases has no other structure of this formula, so none was compared.", "r²SCAN puts grey tin, the reference for Sn, about 0.1 eV per atom too far below white tin, the metal (against the real difference in Mehl et al., arXiv:2010.07168). So a metal's formation energy can be about 0.1 eV too high for each Sn atom, as our fit to measured intermetallics also finds, with a wide scatter. That changes its energy above the hull only where elemental Sn is a competing phase.", "r²SCAN can give a metal moments that are too large, or that the real one lacks, and can choose the wrong order."], "structure": {"cell": {"a": 6.866, "c": 11.857}, "sites": [["Ti", "4c", 0, 0, 0], ["Ti", "16l", 0.1626, 0.6626, 0.1486], ["Ga", "8h", 0.3664, 0.8664, 0], ["Sn", "4a", 0, 0, 0.25]], "relaxed_in": "r²SCAN", "before_relaxation": {"source": "a calculated one from the Alexandria database", "space_group": "I4/mcm", "cell": {"a": 6.91, "c": 11.633}, "sites": [["Ti", "4c", 0, 0, 0], ["Ti", "16l", 0.155, 0.655, 0.1528], ["Ga", "8h", 0.3593, 0.8593, 0], ["Sn", "4a", 0, 0, 0.25]]}}, "values": {"formation_energy_eV_per_atom": -0.441, "energy_above_hull_meV_per_atom": 42, "cohesive_energy_eV_per_atom": 4.49, "band_gap_eV": 0.0, "states_at_fermi_level_per_eV_per_atom": 0.66, "unenhanced_sommerfeld_coefficient_mJ_per_K2_per_mol_of_atoms": 1.57, "density_g_per_cm3": 5.91, "volume_Å3_per_atom": 17.47, "magnetic_order": "ferromagnetic", "kind_of_order_is_decided_in_this_method": true, "net_moment_μB_per_formula_unit": 4.48, "formation_energy_with_spin_orbit_eV_per_atom": -0.441, "band_gap_with_spin_orbit_eV": 0.0, "states_at_fermi_level_with_spin_orbit_per_eV_per_atom": 0.67, "dimensions_of_bonding": 3, "is_polar": false, "nearest_neighbours_Å": {"Ga–Ga": 2.6, "Ti–Ga": 2.65, "Ti–Sn": 2.84}, "neighbours": {"Ti1": "4 Ga at 2.68 Å, 2 Sn at 2.96 Å and 8 Ti at 3.12 Å", "Ti2": "3 Ga (1 at 2.65 and 2 at 2.70 Å), 2 Sn at 2.84 Å and 6 Ti at 2.94 to 3.28 Å", "Ga": "1 Ga at 2.60 Å and 8 Ti (2 at 2.65, 2 at 2.68 and 4 at 2.70 Å)", "Sn": "10 Ti (8 at 2.84 and 2 at 2.96 Å)"}, "shortest_distances_of_other_pairs_Å": {"Ga–Sn": 3.99}, "lowest_mixture_of_other_formulas": [{"formula": "Ti5Ga3", "space_group": "I4/mcm", "share_of_atoms": 0.5, "formation_energy_eV_per_atom": -0.507, "structure_is_from": "the Materials Project"}, {"formula": "Ti5GaSn2", "space_group": "I4/mcm", "share_of_atoms": 0.5, "formation_energy_eV_per_atom": -0.458, "structure_is_by_analogy": true}], "energy_above_that_mixture_meV_per_atom": 42}, "run_times": {"relaxation_and_ground_state": ["The learned potential PET-MAD, first guess at the structure, which DFT may not use (16 atoms): 17 s on 4 vCPUs (AMD EPYC).", "r²SCAN single point, 2 runs (16 atoms): 14 s (32 k-points, spin-polarised) and 18 s (200 k-points, light settings) on 4 vCPUs (Intel Xeon).", "r²SCAN single point, 18 runs (spin-polarised): from 9 s to 2.0 min (both of those: 16 atoms, 200 k-points, light settings) on 16 vCPUs, summing to 11 min.", "r²SCAN relaxation, 3 runs (16 atoms, spin-polarised): from 18 s (128 k-points, 5 steps) to 73 s (128 k-points, 6 steps) on 16 vCPUs (AMD EPYC), summing to 1.9 min.", "r²SCAN single point (16 atoms, 200 k-points, spin-polarised, light settings): 84 s on 16 vCPUs (Intel Xeon).", "r²SCAN single point with band energies (16 atoms, 7×7×7 k-mesh, bands at 90 k-points, spin-polarised): 37 s on 16 vCPUs (Intel Xeon).", "r²SCAN single point with density of states (16 atoms, 75 k-points, 600-point k-mesh for the density of states, spin-polarised): 11 s on 16 vCPUs (AMD EPYC).", "r²SCAN+SOC single point with density of states (16 atoms, 75 k-points, 600-point k-mesh for the density of states): 45 s on 16 vCPUs (AMD EPYC).", "Together these used 4.2 vCPU-hours."]}}